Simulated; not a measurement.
{"formula": "Rb2Be(SO4)2·2H2O", "space_group": "P2_1/c", "property": "electric field gradients and quadrupole couplings", "method": {"name": "r²SCAN", "program": "dft", "known_error": "In our tests on 74 crystals, 83 quadrupole couplings of various elements lay typically 10% from the measured ones, and within 25% four times in five, though small ones can be far off."}, "notes": ["The gradients are for atoms at rest. Vzz is the tensor's principal value of largest size. A coupling is the size of eQVzz/h, for the isotope's tabulated quadrupole moment Q (Stone, IAEA, INDC(NDS)-0833, 2021). A site's number counts its element's sites in the structure's order.", "Our tests had no ²H. Where water or a CH₃, NH₃ or NH₄ group turns, a measured coupling is an average, and can be far smaller.", "The remaining notes are on the crystal's structure and ground state.", "The gap in r²SCAN is typically 20 to 30% too narrow, by our tests."], "structure": {"cell": {"a": 11.373, "b": 11.908, "c": 7.413, "beta": 96.95}, "sites": [["Rb", "4e", 0.0923, 0.2378, 0.4854], ["Rb", "4e", 0.3921, 0.1026, 0.8434], ["Be", "4e", 0.2298, 0.5805, 0.9247], ["H", "4e", 0.0867, 0.5182, 0.7083], ["H", "4e", 0.1826, 0.5875, 0.6139], ["H", "4e", 0.2914, 0.7367, 0.4049], ["H", "4e", 0.4039, 0.6796, 0.9653], ["S", "4e", 0.1274, 0.5551, 0.2603], ["S", "4e", 0.3662, 0.1064, 0.3462], ["O", "4e", 0.0099, 0.5904, 0.3059], ["O", "4e", 0.137, 0.0672, 0.7597], ["O", "4e", 0.1382, 0.6019, 0.0739], ["O", "4e", 0.1459, 0.5794, 0.727], ["O", "4e", 0.2223, 0.6045, 0.3916], ["O", "4e", 0.2764, 0.1811, 0.2502], ["O", "4e", 0.3037, 0.0316, 0.472], ["O", "4e", 0.32, 0.6855, 0.9117], ["O", "4e", 0.4225, 0.0361, 0.2203], ["O", "4e", 0.4525, 0.1728, 0.4672]], "relaxed_in": "r²SCAN", "starting_structure": "a calculated one from the Materials Project"}, "values": {"sites": {"Rb1": {"Vzz_1e21_V_per_m2": -2.76, "asymmetry": 0.32, "Vzz_axis": "at 48° to its shortest bond (to O)", "isotope": "87Rb", "quadrupole_coupling_size_MHz": 8.92, "highest_NQR_line_MHz": 4.53}, "Rb2": {"Vzz_1e21_V_per_m2": 2.54, "asymmetry": 0.46, "Vzz_axis": "at 67° to its shortest bond (to O)", "isotope": "87Rb", "quadrupole_coupling_size_MHz": 8.2, "highest_NQR_line_MHz": 4.24}, "Be": {"Vzz_1e21_V_per_m2": -0.084, "asymmetry": 0.17, "isotope": "9Be", "quadrupole_coupling_size_MHz": 0.107, "highest_NQR_line_MHz": 0.054}, "H1": {"Vzz_1e21_V_per_m2": 2.96, "asymmetry": 0.14, "isotope": "2H", "quadrupole_coupling_size_MHz": 0.205, "highest_NQR_line_MHz": 0.161}, "H2": {"Vzz_1e21_V_per_m2": 3.19, "asymmetry": 0.15, "isotope": "2H", "quadrupole_coupling_size_MHz": 0.221, "highest_NQR_line_MHz": 0.174}, "H3": {"Vzz_1e21_V_per_m2": 3.33, "asymmetry": 0.14, "isotope": "2H", "quadrupole_coupling_size_MHz": 0.23, "highest_NQR_line_MHz": 0.181}, "H4": {"Vzz_1e21_V_per_m2": 2.95, "asymmetry": 0.16, "isotope": "2H", "quadrupole_coupling_size_MHz": 0.204, "highest_NQR_line_MHz": 0.161}, "S1": {"Vzz_1e21_V_per_m2": 2.46, "asymmetry": 0.46, "isotope": "33S", "quadrupole_coupling_size_MHz": 4.13, "highest_NQR_line_MHz": 2.14}, "S2": {"Vzz_1e21_V_per_m2": 3.21, "asymmetry": 0.41, "isotope": "33S", "quadrupole_coupling_size_MHz": 5.38, "highest_NQR_line_MHz": 2.77}, "O1": {"Vzz_1e21_V_per_m2": 13.3, "asymmetry": 0.1, "isotope": "17O", "quadrupole_coupling_size_MHz": 8.23, "highest_NQR_line_MHz": 2.47}, "O2": {"Vzz_1e21_V_per_m2": 13.2, "asymmetry": 0.04, "isotope": "17O", "quadrupole_coupling_size_MHz": 8.15, "highest_NQR_line_MHz": 2.45}, "O3": {"Vzz_1e21_V_per_m2": 14.5, "asymmetry": 0.16, "isotope": "17O", "quadrupole_coupling_size_MHz": 9.0, "highest_NQR_line_MHz": 2.69}, "O4": {"Vzz_1e21_V_per_m2": -13.2, "asymmetry": 0.65, "isotope": "17O", "quadrupole_coupling_size_MHz": 8.15, "highest_NQR_line_MHz": 2.28}, "O5": {"Vzz_1e21_V_per_m2": 13.6, "asymmetry": 0.14, "isotope": "17O", "quadrupole_coupling_size_MHz": 8.42, "highest_NQR_line_MHz": 2.52}, "O6": {"Vzz_1e21_V_per_m2": 13.3, "asymmetry": 0.03, "isotope": "17O", "quadrupole_coupling_size_MHz": 8.21, "highest_NQR_line_MHz": 2.46}, "O7": {"Vzz_1e21_V_per_m2": 14.4, "asymmetry": 0.18, "isotope": "17O", "quadrupole_coupling_size_MHz": 8.93, "highest_NQR_line_MHz": 2.66}, "O8": {"Vzz_1e21_V_per_m2": -14.1, "asymmetry": 0.64, "isotope": "17O", "quadrupole_coupling_size_MHz": 8.72, "highest_NQR_line_MHz": 2.45}, "O9": {"Vzz_1e21_V_per_m2": 12.9, "asymmetry": 0.08, "isotope": "17O", "quadrupole_coupling_size_MHz": 8.01, "highest_NQR_line_MHz": 2.4}, "O10": {"Vzz_1e21_V_per_m2": 13.9, "asymmetry": 0.04, "isotope": "17O", "quadrupole_coupling_size_MHz": 8.59, "highest_NQR_line_MHz": 2.58}}}, "ground_state": {"method": "r²SCAN", "program": "dft", "energy_above_hull_meV_per_atom": 0, "magnetic_order": "none"}, "run_times": {"this_property": ["r²SCAN single point with electric field gradients (76 atoms, 40 k-points): 53 s on 16 vCPUs (AMD EPYC)."]}}